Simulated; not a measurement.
{"formula": "NbPt8Zn2", "space_group": "C2/m", "property": "Bader charges", "method": {"name": "r²SCAN, with Bader's analysis of the density", "program": "our DFT code", "known_error": "In our tests on over 100 crystals, our DFT code's and VASP's mean charges of an element differed by 0.01 e in the median, and by about 0.3 e at most, in perchlorates, where our DFT code's match a calculation with all the electrons."}, "notes": ["Sites are numbered by element in the order of the structure's list, and are given only where an element's atoms differ by 0.05 e or more.", "A Bader charge is not an oxidation state: in a salt it's usually smaller, and in an alloy it also counts how the atoms share the space.", "Our own script averages the atoms' charges, and gives any maximum of the density on a bond between two like atoms of a non-metal or metalloid to those atoms.", "Electrons between the atoms, as in an electride, count as an atom's unless the density has a maximum there.", "The values leave out spin–orbit coupling."], "values": {"mean_charges_e": {"Nb": 1.74, "Pt": -0.39, "Zn": 0.71}, "charges_of_unlike_sites_e": {"Pt1": -0.42, "Pt2": -0.35, "Pt3": -0.45, "Pt4": -0.35}, "mean_basin_volumes_Å3": {"Nb": 11.4, "Pt": 16.8, "Zn": 10.3}}, "structure": {"cell": {"a": 14.071, "b": 3.967, "c": 6.245, "beta": 107.29}, "sites": [["Nb", "2a", 0, 0, 0], ["Pt", "4i", 0.0979, 0, 0.453], ["Pt", "4i", 0.1822, 0, 0.9255], ["Pt", "4i", 0.3619, 0, 0.8137], ["Pt", "4i", 0.4541, 0, 0.2748], ["Zn", "4i", 0.2778, 0, 0.3623]], "relaxed_in": "r²SCAN", "starting_structure": "a calculated one from the Alexandria database"}, "ground_state": {"method": "r²SCAN", "program": "our DFT code", "energy_above_hull_meV_per_atom": 84, "magnetic_order": "none"}, "run_times": {"this_property": ["Our DFT code, r²SCAN single point with Bader charges (11 atoms, 600 k-points): 34 s on 16 vCPUs (Intel Xeon)."]}}